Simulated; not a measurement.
{"material": "amorphous SiO₂/largely crystalline HfO₂ with an oxide layer of Nb, at 3.6×10¹⁴ cations/cm²", "family": "thinner and thicker dipole layers between amorphous silica and largely crystalline hafnia", "design": {"dopant": "Nb", "codopant": null, "share": 50, "cations": 4}, "added_cations_1e14_per_cm2": {"Nb": 3.63}, "method": "Learned potentials made this structure. NEP89 quenched the two films, and PET-MAD relaxed them, and then, with every mass set to 25 u, melted the middle of the stack at 5000 K, held it at 3200 K for 4.5 ps, cooled it to 1400 K in 9 ps and then to 100 K, and relaxed it. r²SCAN at 500 eV (PAW, Γ point, dipole correction) then relaxed it for up to 12 steps, towards 0.12 eV/Å. Atoms tagged 0 stayed where the potentials put them, and those tagged 2 moved as one body. The undoped stacks' and crystalline oxides' values were calculated beforehand in the DFT code, with the same PAW files. A threshold shift is the vacuum step of a blank, which is the same stack with a layer of HfO₂, less this stack's. The blank's layer has as many cations as this one. What HSE06 adds to the blank is taken from a blank with eight. No cell was tested for whether bonds still join the silica to the hafnia.", "check_against_measurements": "At this dose the method failed its check. With La, Al and Y, mean shifts from the blank were 0.165 V off, where predicting no shift gives 0.166, though the three came out in the measured order. From the stack with no layer, which wasn't the check's zero, they were 0.05 V off. The measured values were interpolated or scaled from other doses, and the other elements and quantities are unchecked at this one. No measured shift was compared for Nb.", "limits": "There is no silicon channel, gate metal or fixed charge, and the layer was put at the interface by hand. The potentials have no explicit long-range electrostatics. PET-MAD's energies favour large dipoles more than r²SCAN's do, so it probably exaggerates differences between layers. The slab's free faces can set its gap. The melt's height is fixed by an assumed volume for each oxide, which the added thickness mostly repeats.", "note": "This is one small glass. Its step scatters from glass to glass by 0.6 to 1.2 V, depending on the layer, so only the mean of many is a prediction. A state's shares are as the DFT code divides it among the atoms, and another division would give other shares.", "zero_of_the_shifts": "The blank only adds HfO₂ to HfO₂, which should shift nothing, yet its vacuum step lies 0.21 ± 0.05 V from that of the stack with no layer, for an unknown cause. So the zero of these shifts is unsure by about that much, and those from the blank were mostly more negative than the measured ones.", "threshold_shift_of_all_cells_V": {"mean": -0.245, "standard_error": 0.067, "cells": 128, "mean_from_the_stack_with_no_layer": -0.032}, "r2SCAN": {"vacuum_step_hafnia_less_silica_eV": -1.073, "slab_gap_eV": 3.247, "highest_filled_state_shares": {"O": 0.95, "Si": 0.0, "Hf": 0.05, "Nb": 0.0}, "lowest_empty_state_shares": {"O": 0.35, "Si": 0.01, "Hf": 0.02, "Nb": 0.62}, "threshold_shift_V": 0.266, "largest_force_left_eV_per_angstrom": 0.094, "dopants": {"Nb": {"effective_coordination_number": 4.56, "oxygen_bond_angstrom": 1.902, "share_of_its_oxygens_on_Si": 0.39, "share_of_its_oxygens_on_Hf": 0.61}}, "Si_O_Si_bridges": 43, "oxygens_on_one_Si": 10, "O_O_bonds": 0}, "HSE06_on_that_structure": {"vacuum_step_hafnia_less_silica_eV": -1.147, "slab_gap_eV": 4.341}, "structure_from_the_learned_potentials": {"cell_angstrom": [10.5, 10.5, 28.0], "elements": "O Si Si O O Si Si O O Si O O Si O O O O O Si O O O O O O O O O Si O O Si O O O Si Si O O O Si O O O Si O O Si O O Si Si Si O Si O O O O Si O O Si Si Si O Si Si O O O O Hf Hf O Hf Hf O O O Hf Hf O O O O O O O O O O Hf O O O Hf Hf Hf O O O O O O Hf O Hf O O O O O O O O O Hf Hf Hf O O O Hf O O O Hf O O Hf Hf Hf O O Hf O O Hf O O Hf O Hf O Nb Nb O O O O Nb O O O Nb O O", "tags": "10001011111010010011000010101010111011110000100001011100011010100010011012111211221212221212222112122111222112121122222121111112121121222211112211111111111111", "positions_angstrom": [[10.155, 10.458, 9.985], [2.773, 7.508, 6.009], [5.548, 6.995, 6.813], [3.584, 1.217, 7.754], [2.592, 1.463, 10.156], [3.217, 6.475, 8.52], [0.16, 4.793, 10.376], [3.279, 3.12, 12.13], [4.642, 10.355, 9.838], [6.047, 10.121, 10.634], [8.335, 2.369, 9.317], [2.497, 7.604, 7.609], [1.426, 8.929, 13.194], [8.548, 8.969, 5.851], [0.393, 4.509, 6.588], [0.793, 10.159, 12.362], [6.854, 7.806, 7.325], [10.115, 5.268, 8.951], [3.974, 1.236, 9.326], [5.904, 8.647, 11.303], [9.142, 8.653, 8.422], [6.147, 5.694, 6.052], [2.276, 0.732, 5.622], [8.913, 0.657, 7.388], [0.602, 6.106, 11.206], [10.33, 0.14, 5.244], [1.409, 3.783, 10.249], [8.212, 4.478, 7.295], [9.873, 10.146, 11.573], [4.796, 1.503, 5.472], [9.418, 4.081, 11.097], [2.027, 4.667, 6.542], [2.914, 6.714, 10.062], [8.915, 0.799, 12.152], [5.069, 2.365, 9.754], [0.05, 9.358, 8.842], [5.511, 3.912, 9.518], [5.632, 4.343, 13.608], [6.246, 0.518, 11.98], [7.247, 7.026, 12.8], [6.69, 4.342, 6.752], [7.545, 0.778, 5.128], [4.416, 7.71, 5.857], [2.776, 3.269, 6.132], [7.475, 1.386, 12.558], [5.593, 3.934, 7.894], [2.401, 5.958, 5.574], [9.656, 5.201, 7.403], [9.346, 6.672, 6.792], [7.347, 2.82, 11.848], [8.824, 0.057, 5.856], [2.048, 2.602, 11.154], [1.595, 7.317, 10.762], [0.901, 8.29, 9.707], [1.202, 10.078, 5.949], [2.55, 5.073, 8.03], [4.798, 6.534, 8.174], [9.178, 8.713, 11.917], [4.557, 4.742, 10.525], [6.364, 1.635, 5.885], [6.986, 4.44, 9.96], [6.475, 1.238, 7.467], [8.072, 3.411, 10.55], [3.366, 1.736, 6.239], [7.773, 1.135, 8.45], [0.888, 9.844, 7.54], [5.836, 7.819, 12.711], [8.456, 7.984, 7.117], [6.737, 3.186, 5.64], [10.366, 7.356, 18.827], [7.245, 0.015, 9.576], [1.851, 8.677, 5.356], [4.477, 9.088, 18.692], [4.583, 2.248, 22.446], [4.131, 9.797, 16.739], [6.421, 8.686, 16.004], [1.069, 4.74, 18.615], [2.832, 1.1, 22.87], [0.783, 5.574, 16.883], [6.408, 5.119, 19.129], [2.83, 10.166, 21.343], [6.335, 10.164, 21.341], [7.462, 1.974, 18.349], [4.583, 3.501, 20.864], [0.951, 2.953, 17.974], [6.335, 8.791, 22.811], [9.833, 8.79, 22.822], [8.094, 8.753, 20.86], [6.256, 3.446, 16.326], [2.83, 6.352, 22.872], [9.845, 10.104, 19.217], [4.583, 0.776, 21.056], [9.83, 4.91, 21.347], [8.082, 6.029, 21.052], [6.334, 1.099, 22.869], [5.559, 7.593, 17.545], [0.26, 1.838, 16.547], [4.582, 7.499, 22.443], [9.784, 4.988, 15.834], [1.074, 8.753, 20.86], [8.085, 3.503, 20.863], [3.116, 4.698, 14.025], [7.998, 8.551, 17.684], [1.561, 1.116, 15.114], [1.082, 0.78, 21.054], [2.829, 4.912, 21.35], [4.581, 6.026, 21.057], [8.032, 10.473, 18.409], [2.592, 9.372, 14.218], [6.334, 3.541, 22.818], [2.788, 9.993, 19.259], [8.085, 0.78, 21.051], [1.673, 8.423, 16.8], [0.255, 8.184, 14.004], [1.081, 3.502, 20.867], [2.828, 8.792, 22.811], [6.332, 6.351, 22.87], [8.085, 2.246, 22.445], [6.332, 4.913, 21.346], [7.453, 1.803, 16.067], [4.584, 8.751, 20.86], [8.335, 5.702, 17.244], [2.953, 4.869, 19.205], [8.513, 7.007, 18.768], [8.937, 3.271, 16.638], [9.1, 0.709, 16.686], [6.639, 0.049, 16.583], [8.084, 7.499, 22.442], [2.132, 7.968, 12.113], [9.828, 3.539, 22.821], [2.018, 2.783, 14.005], [1.039, 9.05, 18.683], [1.079, 7.5, 22.444], [1.218, 0.246, 17.392], [9.829, 6.347, 22.872], [9.833, 10.161, 21.345], [9.832, 1.096, 22.872], [1.08, 6.027, 21.056], [4.513, 5.94, 18.466], [0.468, 3.441, 15.075], [3.769, 2.484, 15.224], [7.911, 3.885, 18.491], [2.832, 3.541, 22.822], [1.082, 2.246, 22.449], [6.242, 9.994, 19.25], [4.299, 4.881, 12.457], [4.726, 4.009, 15.362], [4.63, 6.713, 12.527], [1.036, 2.259, 12.359], [9.586, 4.803, 19.255], [4.158, 5.205, 16.659], [8.942, 7.582, 13.543], [7.396, 1.592, 14.146], [9.358, 5.84, 14.13], [8.142, 8.356, 15.001], [2.405, 9.908, 16.028], [3.328, 7.453, 18.828], [5.603, 8.525, 14.171]]}, "structure_after_r2SCAN": {"cell_angstrom": [10.5, 10.5, 28.0], "elements": "O Si Si O O Si Si O O Si O O Si O O O O O Si O O O O O O O O O Si O O Si O O O Si Si O O O Si O O O Si O O Si O O Si Si Si O Si O O O O Si O O Si Si Si O Si Si O O O O Hf Hf O Hf Hf O O O Hf Hf O O O O O O O O O O Hf O O O Hf Hf Hf O O O O O O Hf O Hf O O O O O O O O O Hf Hf Hf O O O Hf O O O Hf O O Hf Hf Hf O O Hf O O Hf O O Hf O Hf O Nb Nb O O O O Nb O O O Nb O O", "tags": "10001011111010010011000010101010111011110000100001011100011010100010011012111211221212221212222112122111222112121122222121111112121121222211112211111111111111", "positions_angstrom": [[10.175, 10.49, 9.954], [2.773, 7.508, 6.009], [5.548, 6.995, 6.813], [3.584, 1.217, 7.754], [2.641, 1.518, 10.17], [3.217, 6.475, 8.52], [0.171, 4.8, 10.374], [3.374, 3.21, 12.099], [4.665, 10.383, 9.831], [6.068, 10.153, 10.625], [8.354, 2.379, 9.286], [2.497, 7.604, 7.609], [1.467, 9.014, 13.151], [8.548, 8.969, 5.851], [0.393, 4.509, 6.588], [0.842, 10.246, 12.31], [6.854, 7.806, 7.325], [10.115, 5.268, 8.951], [4.003, 1.267, 9.321], [5.993, 8.673, 11.26], [9.142, 8.653, 8.422], [6.147, 5.694, 6.052], [2.276, 0.732, 5.622], [8.913, 0.657, 7.388], [0.586, 6.118, 11.207], [10.33, 0.14, 5.244], [1.446, 3.826, 10.246], [8.212, 4.478, 7.295], [9.91, 10.2, 11.547], [4.796, 1.503, 5.472], [9.446, 4.055, 11.088], [2.027, 4.667, 6.542], [2.901, 6.705, 10.063], [8.924, 0.831, 12.131], [5.103, 2.392, 9.754], [0.05, 9.358, 8.842], [5.547, 3.939, 9.513], [5.765, 4.468, 13.562], [6.25, 0.544, 11.98], [7.315, 7.071, 12.798], [6.69, 4.342, 6.752], [7.545, 0.778, 5.128], [4.416, 7.71, 5.857], [2.776, 3.269, 6.132], [7.482, 1.43, 12.527], [5.593, 3.934, 7.894], [2.401, 5.958, 5.574], [9.656, 5.201, 7.403], [9.346, 6.672, 6.792], [7.324, 2.841, 11.782], [8.824, 0.057, 5.856], [2.118, 2.671, 11.161], [1.583, 7.32, 10.753], [0.899, 8.286, 9.691], [1.202, 10.078, 5.949], [2.55, 5.073, 8.03], [4.798, 6.534, 8.174], [9.257, 8.746, 11.877], [4.615, 4.807, 10.494], [6.364, 1.635, 5.885], [7.033, 4.474, 9.917], [6.475, 1.238, 7.467], [8.095, 3.426, 10.512], [3.366, 1.736, 6.239], [7.773, 1.135, 8.45], [0.888, 9.844, 7.54], [5.922, 7.89, 12.689], [8.456, 7.984, 7.117], [6.737, 3.186, 5.64], [10.402, 7.602, 18.761], [7.27, 0.035, 9.58], [1.851, 8.677, 5.356], [4.596, 9.338, 18.617], [4.717, 2.537, 22.341], [4.302, 9.931, 16.608], [6.488, 8.882, 15.954], [1.208, 4.637, 18.594], [2.966, 1.389, 22.765], [0.93, 5.592, 16.915], [6.569, 5.402, 19.031], [2.964, 10.455, 21.238], [6.47, 10.453, 21.236], [7.618, 2.154, 18.262], [4.717, 3.79, 20.759], [1.153, 2.865, 17.927], [6.469, 9.08, 22.706], [9.967, 9.079, 22.717], [8.228, 9.042, 20.755], [6.444, 3.682, 16.337], [2.965, 6.641, 22.766], [10.005, 10.345, 19.119], [4.717, 1.066, 20.95], [9.964, 5.2, 21.242], [8.216, 6.318, 20.946], [6.468, 1.388, 22.764], [5.674, 7.79, 17.505], [0.396, 1.911, 16.429], [4.716, 7.788, 22.338], [9.96, 5.109, 15.783], [1.209, 9.042, 20.755], [8.219, 3.792, 20.758], [3.237, 4.832, 13.977], [8.08, 8.732, 17.596], [1.779, 1.221, 15.042], [1.216, 1.069, 20.949], [2.963, 5.201, 21.244], [4.715, 6.315, 20.952], [8.18, 10.638, 18.324], [2.696, 9.436, 14.108], [6.468, 3.83, 22.712], [2.914, 10.257, 19.14], [8.219, 1.069, 20.946], [1.916, 8.472, 16.75], [0.302, 8.348, 14.033], [1.216, 3.791, 20.762], [2.962, 9.081, 22.706], [6.467, 6.64, 22.765], [8.219, 2.536, 22.34], [6.467, 5.202, 21.241], [7.569, 1.976, 16.014], [4.718, 9.04, 20.755], [8.484, 5.858, 17.111], [3.068, 5.083, 19.11], [8.586, 7.156, 18.642], [9.111, 3.404, 16.563], [9.202, 0.844, 16.567], [6.749, 0.244, 16.516], [8.218, 7.788, 22.337], [2.112, 7.994, 12.089], [9.962, 3.828, 22.716], [2.194, 2.901, 13.984], [1.177, 9.188, 18.594], [1.213, 7.789, 22.339], [1.272, 0.244, 17.204], [9.964, 6.636, 22.767], [9.967, 10.45, 21.24], [9.966, 1.385, 22.767], [1.214, 6.316, 20.951], [4.619, 6.178, 18.398], [0.653, 3.554, 15.035], [3.957, 2.663, 15.237], [8.016, 4.074, 18.375], [2.966, 3.83, 22.717], [1.216, 2.535, 22.344], [6.36, 10.253, 19.156], [4.399, 4.986, 12.431], [4.907, 4.188, 15.336], [4.692, 6.816, 12.496], [1.134, 2.342, 12.386], [9.727, 4.971, 19.143], [4.316, 5.426, 16.575], [9.011, 7.671, 13.526], [7.408, 1.701, 14.103], [9.52, 5.947, 14.064], [8.201, 8.467, 14.956], [2.561, 9.96, 15.918], [3.46, 7.693, 18.82], [5.683, 8.641, 14.117]]}, "run_times": ["melt and quench of 2 cells with the learned potential PET-MAD, 64 runs (158 atoms): 1,985 to 5,702 s each on 4 vCPUs (AMD EPYC, Intel Xeon).", "r²SCAN relaxation, 128 runs (158 atoms): 85 to 743 s each on 16 vCPUs (AMD EPYC, Intel Xeon).", "HSE06 single point, 4 runs (158 atoms): 402 to 542 s each on 16 vCPUs (AMD EPYC)."]}